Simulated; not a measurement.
{"formula": "W3Co3C", "space_group": "Fd-3m", "property": "magnetic ground state among collinear orders", "method": {"name": "r²SCAN", "program": "dft", "known_error": "On metals of V to Ni other than oxides and halides in our tests, it told rightly whether a magnet has a net moment or is an antiferromagnet in 82 of 96, made strong magnets' net moments 14% too large on average, and gave moments to 13 of 22 that have no magnetic order. Its competing phases and elements may have used any of our builds. Put on one zero, their energies agreed within 0.13 meV per atom in nine of ten, but about one magnetic run in fifty ended in another state."}, "notes": ["The moments are spins alone, and a site's is that within a sphere whose radius is about 0.4 of its atom's shortest bond.", "A label such as Co1 counts that element's sites, in the structure's order.", "The values with spin–orbit coupling rest on a further run, with no atom moved and the spins started along c. All the others leave it out.", "Moments that are too large can reverse the polarisation's sign, as they do in iron.", "r²SCAN puts the magnetic metals Cr, Fe and Co too low in energy beside many of their compounds, so one that has been made can seem unstable, most of all where that element is among its competing phases.", "In our tests r²SCAN made most magnetic metals' net moments too large, a few by over half. A weak moment can be several times too large, and even a large one may not be real."], "caution": "Some of these results are doubtful; see the notes after them.", "structure": {"origin_choice": 2, "cell": {"a": 11.032}, "sites": [["W", "48f", 0.4244, 0.125, 0.125], ["Co", "16c", 0, 0, 0], ["Co", "32e", 0.2052, 0.2052, 0.2052], ["C", "16d", 0.5, 0.5, 0.5]], "relaxed_in": "r²SCAN", "starting_structure": "a calculated one from the Materials Project"}, "values": {"magnetic_order": "ferromagnetic", "kind_of_order_is_decided_in_this_method": true, "net_moment_μB_per_formula_unit": 4.98, "magnetisation_T": 0.69, "site_moments_μB": {"W": 0.04, "Co1": 1.73, "Co2": 1.64}, "spin_polarisation_at_fermi_level_percent": -15, "with_spin_orbit": {"sizes_of_spin_moments_μB": {"Co": {"from": 1.64, "to": 1.74}}, "net_spin_moment_μB_per_formula_unit": 5.0}, "without_it_on_the_same_k_points": {"sizes_of_spin_moments_μB": {"Co": 1.67}, "net_spin_moment_μB_per_formula_unit": 5.01}, "list_of_orders": [{"order": "parallel spins", "energy_meV_per_magnetic_atom": 0}, {"order": "spins opposed in half of the Co1–Co2 pairs at 2.37 Å, none of the Co1–Co1 pairs at 3.90 Å and all of the Co2–Co2 pairs at 4.02 Å", "energy_meV_per_magnetic_atom": 68}, {"order": "spins opposed in half of the Co1–Co2 pairs at 2.37 Å, 2/3 of the Co1–Co1 pairs at 3.90 Å and all of the Co2–Co2 pairs at 4.02 Å", "energy_meV_per_magnetic_atom": 86}, {"order": "spins opposed in all of the Co1–Co2 pairs at 2.37 Å, none of the Co1–Co1 pairs at 3.90 Å and none of the Co2–Co2 pairs at 4.02 Å", "energy_meV_per_magnetic_atom": 113}]}, "ground_state": {"method": "r²SCAN", "program": "dft", "energy_above_hull_meV_per_atom": 95}, "notes_on_the_results": {"notes": ["By their coarse meshes of k-points, the list's energies can be several meV off.", "The polarisation is averaged over about 0.1 eV, and is negative since it favours the minority spin.", "This is the lowest state found from ten collinear starts. The list's distances and energies, per Co, are from rougher runs with fewer k-points, on the structure relaxed from parallel spins. With the two compared states relaxed and with the full k-points, the best other state lies 59 meV per Co higher. The list leaves out further states, from +116 up."]}}